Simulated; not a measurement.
{"formula": "Zr2N2Se", "space_group": "P6_3/mmc", "property": "point defect", "of": {"defect": "Se vacancy"}, "method": {"name": "HSE06 supercell at one k-point, with the atoms held where r²SCAN left them after a search in PBEsol, and corrected for its size", "program": "VASP 6.6.1, with our DFT code for the band gap and the permittivities, and pydefect 0.10.1 for the correction", "known_error": "Seven anion vacancies' levels were 0.5 eV from measured ones on average."}, "notes": ["Charges from +2 to 0 were calculated, in a supercell of 70 atoms whose images lie 9.7 Å apart. There, at one mean-value k-point, away from Γ, VASP relaxed five defect structures with PBEsol, and then, with r²SCAN, the best at each charge that the defect held. A relaxation stops, often at its first step in the second functional, once it is predicted to gain under 4 meV more in the first or 8 meV in the second, and that gain is counted. One that runs out of steps may have up to 50 meV left. The size correction (after Kumagai and Oba) uses a static permittivity of 21 to 28 by axis.", "A shallow level's depth isn't the hybrid's own, since the model takes its mass and permittivity from the study in r²SCAN."], "caution": "Some of these results are doubtful; see the notes after them.", "values": {"host_band_gap_eV": 1.16, "stable_charges": [2, 1, 0], "further_charges_may_be_stable": true, "transition_levels": [{"charges": "+2/+1", "above_valence_band_eV": 1.11, "below_conduction_band_eV": 0.04, "kind": "shallow donor"}, {"charges": "+1/0", "above_valence_band_eV": 1.14, "below_conduction_band_eV": 0.01, "kind": "shallow donor"}]}, "structure": {"cell": {"a": 3.653, "c": 13.259}, "sites": [["Zr", "4f", "1/3", "2/3", 0.0982], ["N", "4f", "1/3", "2/3", 0.5658], ["Se", "2b", 0, 0, 0.25]], "relaxed_in": "r²SCAN", "starting_structure": "a calculated one from the Materials Project"}, "ground_state": {"method": "r²SCAN", "program": "our DFT code", "energy_above_hull_meV_per_atom": 0, "magnetic_order": "none"}, "notes_on_the_results": {"notes": ["VASP then ran HSE06 on three of the defect's structures and on the perfect cell, with the atoms held. Those are the states that were stable in r²SCAN or might become so, and the hybrid hasn't tested any other charge. The valence-band top is the perfect cell's highest level, moved by r²SCAN's step from its k-point to the true top, and the gap of 1.2 eV is HSE06's by our DFT code.", "As the Fermi level rises through the gap, the defect's charge goes from +2 to +1, then 0. (+2/+1) is shallow: no deeper state of its electron was found, and a hydrogen-like model with a calculated band mass of 0.42 free-electron masses binds it by roughly 0.045 eV. (+1/0) is shallow: no deeper state of its electron was found, and a hydrogen-like model with a calculated band mass of 0.42 free-electron masses binds it by roughly 0.011 eV. No negative state was found to be stable in the gap.", "Counting from the valence-band top, the study from r²SCAN's energies, in the same gap, has (+2/+1) at 1.08 eV; (+1/0) not settled.", "At a charge of +2, its 6 nearest Zr (at first 2.92 Å away) move about 0.1 Å outwards, and its 6 nearest N (at first 3.23 Å away) move about 0.1 Å inwards.", "No run was made at a negative charge, since the search stops where PBEsol shows no level of the defect's own for more electrons, so such a state isn't ruled out.", "The remaining notes are on the crystal's structure and ground state.", "Learned potentials relaxed some other structures of this formula and put them higher, and DFT didn't calculate them, so one may still be lower.", "At its size, the gap in r²SCAN is typically 20 to 40% too narrow, by our tests, and can be under half the real one."]}, "run_times": {"this_property": ["Our DFT code, r²SCAN single point (10 atoms, 98 k-points): 6 s on 4 vCPUs (Intel Xeon Platinum 8488C).", "Our DFT code, HSE06 single point with band energies (10 atoms, 128 k-points, bands at 1 k-point): 42 s on 16 vCPUs (Intel Xeon).", "Our DFT code, r²SCAN single point with band energies (10 atoms, 192 k-points, bands at 4 k-points): 6 s on 4 vCPUs (Intel Xeon).", "Our DFT code, r²SCAN DFPT Γ-point phonons, permittivity and Born charges with their ground state (10 atoms, 128 k-points, further k-points of its own for the field's response): 19 s on 16 vCPUs (AMD EPYC).", "pydefect, finite-size charge corrections, 7 runs: 2 to 4 s each on 4 vCPUs, summing to 19 s.", "Its runs, timed or not, include those on the perfect crystal, and the semilocal search for the defect's structures."]}}